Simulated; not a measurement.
{"formula": "K2UPuN4", "space_group": "P2/m", "property": "refractive index and optical absorption", "method": {"name": "r²SCAN by independent particles, moved to HSE06's gap, without excitons, local fields, phonons or spin–orbit coupling", "program": "dft", "known_error": "We have no test on magnets, and in our tests on 54 other crystals with direct gaps over 1.2 eV, it missed the refractive index measured below the gap by 3% on average."}, "notes": ["Spin–orbit coupling, which is left out, splits a partly filled f shell, and may change the gap and this spectrum markedly.", "The onsets share the error of HSE06's gap. We have no test on such magnets, and in our tests on four magnetic dioxides of actinides HSE06 missed the measured gap by 0.3 eV on average.", "Coordinates of k are in the reciprocal axes of the conventional cell.", "The remaining notes are on the crystal's structure and ground state.", "A partly filled 5f shell has several states in r²SCAN, and a calculation can end in one that is up to 0.1 eV per atom above the lowest, with another gap and another ranking of the magnetic orders. In our tests against measurement, r²SCAN bound U₂N₃ too strongly, by 0.12 to 0.15 eV per atom, though it had UN's formation energy right.", "r²SCAN puts the filled 5f levels of plutonium too high and the empty ones too low, so the real gap may be much wider than r²SCAN's.", "With spin–orbit coupling a gap in r²SCAN is usually too narrow, so it needn't be nearer the real one than the gap without.", "r²SCAN can choose the wrong magnetic order, or give one to a crystal that really has none."], "caution": "Some of these results are doubtful; see the notes after them.", "structure": {"cell": {"a": 6.104, "b": 3.536, "c": 6.684, "beta": 108.08}, "sites": [["K", "1a", 0, 0, 0], ["K", "1e", 0.5, 0.5, 0], ["U", "1f", 0, 0.5, 0.5], ["Pu", "1g", 0.5, 0, 0.5], ["N", "2m", 0.204, 0, 0.6641], ["N", "2n", 0.2611, 0.5, 0.3409]], "relaxed_in": "r²SCAN", "starting_structure": "a calculated one from the Alexandria database"}, "values": {"refractive_index_at_long_wavelengths": 2.62, "electronic_permittivity": 6.87, "refractive_index_at_589_nm": 3.28, "refractive_index_at_589_nm_by_polarisation": {"perpendicular to the ab plane": 2.3, "along b": 3.55, "along a": 3.81}, "birefringence_at_long_wavelengths": 0.676, "birefringence_at_589_nm": 1.513, "abbe_number": null, "onset_of_direct_absorption_at_1_per_μm_eV": 1.96, "onset_above_band_gap_eV": 0.14, "onset_of_direct_absorption_at_10_per_μm_eV": 2.15, "direct_absorption_at_589_nm_per_μm": 6.8, "efficiency_of_an_ideal_solar_cell_0.5_μm_thick_by_direct_absorption_percent": 22.0}, "ground_state": {"method": "r²SCAN", "program": "dft", "energy_above_hull_meV_per_atom": 0, "magnetic_order": "ferromagnetic", "kind_of_order_is_decided_in_this_method": false}, "notes_on_the_results": {"notes": ["Every transition is moved up by 1.01 eV, which makes the least direct gap 1.92 eV, as in HSE06. The band gap in HSE06 is 1.82 eV, and without phonons nothing is absorbed between the two.", "The transition across r²SCAN's least direct gap, at the zone-boundary point k = (0.5, 0.5, −0.5), is forbidden or nearly so: its Kane energy 2|p|²/m is under 0.01 eV. The first transition at that point whose mean Kane energy is 1 eV or more lies 2.45 eV higher.", "Some polarisation reaches 1 per μm at 1.93 eV, and at 2.10 eV all of them do, a spread of 0.17 eV. The first polarisation lies along b and the last perpendicular to the ab plane, 90° apart.", "Up to 9 eV, the mean ε₂, smoothed by 0.1 eV, has peaks of 4.2 at 2.6 eV, 5.8 at 3.8 eV, 6.6 at 4.4 eV and 6.0 at 5.8 eV.", "Light of 589 nm lies above the direct gap, so the index there is the real part of a complex one, which we haven't tested and which can change fast with the wavelength. The mean index rises by 0.0817 from 656 to 486 nm, for an Abbe number of 28.0, which doesn't count, since the crystal absorbs at or near those wavelengths.", "Sunlight (AM1.5G) offers 19.0 mA/cm² above the band gap of 1.82 eV, of which a film 500 nm thick on a mirror, with no reflection at its front, absorbs 15.7 by direct transitions. With only the radiative loss of a perfect absorber with that gap, a film's efficiency would be 22.0%. That is as uncertain as the absorption near the edge.", "The shift exceeds the gap that it corrects, so the strength of the absorption near the edge is uncertain. Where that absorption is strong, the index is uncertain too, even at long wavelengths. In a magnet one shift for all transitions is crude, and those within an ion's own shell, which colour many such crystals, are missing. With uranium and Pu, spin–orbit coupling could lower the edge by anything from almost nothing to about 1.2 eV, and no value from this spectrum is corrected for that. If p, d or f levels of uranium and Pu form a band edge, spin–orbit coupling mixes them, which can brighten a weak or forbidden transition, though not one that parity forbids, and can shrink the spread between polarisations. r²SCAN misplaces the f levels of uranium and Pu, so the transitions from or to them are unreliable.", "The remaining notes are on the crystal's structure and ground state.", "The ground state's moments on plutonium are the spins alone, without the orbital moments that spin–orbit coupling brings. The real moments on plutonium, and their order, may be quite different, or they may vanish.", "The magnetic order is undecided, since the states that were compared may fill their orbitals differently."]}, "run_times": {"this_property": ["HSE06 single point with band energies, 2 runs (8 atoms, 48 k-points, bands at 5 k-points, spin-polarised): 2.2 to 2.8 min each on 16 vCPUs (AMD EPYC).", "PBEsol+U single point, 2 runs (8 atoms, 16 k-points, spin-polarised): 21 to 24 s each on 4 vCPUs (Intel Xeon).", "PBEsol+U search for the lowest filling of the orbitals (8 atoms, 16 k-points, spin-polarised, light settings): 62 s on 4 vCPUs (Intel Xeon).", "r²SCAN single point with independent-particle optics, 2 runs (8 atoms, 616 k-points, spin-polarised): 3.1 min (1 k-point for the optics, 36 empty bands) and 7.2 min (53 empty bands, k·p interpolation between the k-points) on 16 vCPUs (AMD EPYC).", "Together these used 4.2 vCPU-hours."]}}